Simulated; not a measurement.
{"formula": "ZnAl", "space_group": "Cm", "property": "plasma frequency and Fermi velocity", "method": {"name": "r²SCAN", "program": "The DFT code and BoltzTraP2 26.3.1", "known_error": "In our tests on 28 metals, its plasma frequencies missed the measured ones by 13% in the median and were mostly too high, most of all in the magnets Fe and FeSn, at 1.7 and 2.6 times the measured."}, "notes": ["BoltzTraP2 interpolated the bands from 4730 irreducible k-points. The sums over the Fermi surface are at 300 K, without spin–orbit coupling. The plasma frequency is Drude's, unscreened. All electrons are taken to have one mean free path λ, which isn't calculated. Correlations that make electrons heavier are left out."], "caution": "The crystal's structure or ground state is in some doubt; see the notes after the results.", "values": {"plasma_frequency_eV": 10.8, "rms_fermi_velocity_1e5_m_per_s": 15.0, "resistivity_times_mean_free_path_1e-16_ohm_m2": 6.59, "lowest_plasma_frequency_eV": 10.49, "highest_plasma_frequency_eV": 11.09, "resistivity_times_mean_free_path_along_best_axis_1e-16_ohm_m2": 6.36, "resistivity_times_mean_free_path_along_worst_axis_1e-16_ohm_m2": 6.9}, "structure": {"cell": {"a": 12.029, "b": 2.813, "c": 5.544, "beta": 102.3}, "sites": [["Zn", "2a", 0, 0, 0], ["Zn", "2a", -0.0007, 0, 0.5047], ["Zn", "2a", 0.3354, 0, 0.6702], ["Al", "2a", 0.3379, 0, 0.171], ["Al", "2a", 0.666, 0, 0.8353], ["Al", "2a", 0.6653, 0, 0.3348]], "relaxed_in": "r²SCAN", "starting_structure": "a calculated one from the Alexandria database"}, "ground_state": {"method": "r²SCAN", "program": "dft", "energy_above_hull_meV_per_atom": 37, "magnetic_order": "none"}, "notes_on_the_results": {"notes": ["The plasma frequency is 11.09 eV at 6° from c, 10.80 at 6° from the normal to the bc plane and 10.49 along b, with a root mean square of 10.80. On their own k-mesh, these sums have 0.30 states per eV and atom at the Fermi level.", "The resistivity times λ is 6.36 × 10⁻¹⁶ Ω m² at 2° from the normal to the ab plane, 6.55 at 2° from a and 6.90 along b, with a harmonic mean of 6.59.", "The remaining notes are on the crystal's structure and ground state.", "Another structure of this formula, one from Alexandria in space group R-3m, lies 13 meV per atom below the crystal."]}, "run_times": {"this_property": ["r²SCAN single point with band energies, 10 runs (6 atoms, 588 k-points): from 12 s (bands at 320 k-points) to 38 s (bands at 1,576 k-points) on 16 vCPUs (Intel Xeon), summing to 3.1 min.", "BoltzTraP2, band interpolation and Boltzmann transport, 3 runs (6 atoms): from 11 s (5 bands, 262 irreducible k-points) to 25 s (6 bands, 1,886 irreducible k-points) on 4 vCPUs (AMD EPYC), summing to 49 s.", "BoltzTraP2, band interpolation and Boltzmann transport (6 atoms, 6 bands, 4,730 irreducible k-points): 58 s on 32 vCPUs (Intel Xeon).", "Together these used 83 vCPU-minutes."]}}